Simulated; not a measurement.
{"formula": "La4RhPt", "space_group": "C2/c", "property": "electric field gradients and quadrupole couplings", "method": {"name": "r²SCAN", "program": "dft", "known_error": "These runs use's own PAW data, which differ from the ground state's."}, "notes": ["The gradients are for atoms at rest. Vzz is the tensor's principal value of largest size. A coupling is the size of eQVzz/h, for the isotope's tabulated quadrupole moment Q (Stone, IAEA, INDC(NDS)-0833, 2021). A site's number counts its element's sites in the structure's order.", "Spin–orbit coupling is left out, which can move the gradients at and beside Pt. In our tests it moved some heavy elements' by next to nothing, and Bi's in Bi₂Se₃ by over half.", "We haven't compared a gradient at Pt with measurement, so the known error doesn't cover it."], "caution": "Some of these results are doubtful; see the notes after them.", "values": {"sites": {"La1": {"Vzz_1e21_V_per_m2": -4.9, "asymmetry": 0.35, "isotope": "139La", "quadrupole_coupling_size_MHz": 24.4, "highest_NQR_line_MHz": 5.17}, "La2": {"Vzz_1e21_V_per_m2": -9.55, "asymmetry": 0.8, "isotope": "139La", "quadrupole_coupling_size_MHz": 47.6, "highest_NQR_line_MHz": 9.49}, "Rh": {"Vzz_1e21_V_per_m2": -14.9, "asymmetry": 0.57}, "Pt": {"Vzz_1e21_V_per_m2": 22.7, "asymmetry": 0.78, "Vzz_axis": "along a"}}}, "structure": {"cell": {"a": 8.617, "b": 15.103, "c": 7.251, "beta": 126.23}, "sites": [["La", "8f", 0.225, 0.2134, 0.2254], ["La", "8f", 0.2483, 0.0375, 0.7523], ["Rh", "4e", 0, 0.0949, 0.25], ["Pt", "4e", 0, 0.5974, 0.25]], "relaxed_in": "r²SCAN", "starting_structure": "a calculated one from the Alexandria database"}, "ground_state": {"method": "r²SCAN", "program": "dft", "energy_above_hull_meV_per_atom": 52, "magnetic_order": "none"}, "notes_on_the_results": {"notes": ["By Löwdin's projections in the DFT code, Pt's d orbitals hold 8.92 electrons, and dxy + dx²−y² − (dxz + dyz)/2 − dz² is +0.05, with z along the axis of Vzz. These counts move charge from anions to cations, so they compare only between sites with like neighbours, and to about 0.03 electron. A positive imbalance makes Vzz more positive, but uneven p orbitals, which aren't counted, often outweigh it.", "The gradient at Pt is what is left of large parts that cancel.", "At La1, La2 and Rh, a coarser mesh of k-points may change the gradient by up to a quarter, or by 0.04 × 10²¹ V/m² where it is small.", "Where the asymmetry is near 1, Vzz's sign and axis say little."]}, "run_times": {"this_property": ["r²SCAN single point with electric field gradients (12 atoms, 540 k-points): 78 s on 16 vCPUs (Intel Xeon).", "r²SCAN single point with electric field gradients on a coarser k-mesh as a check (12 atoms, 245 k-points): 2.6 min on 4 vCPUs (Intel Xeon).", "r²SCAN single point (12 atoms, 245 k-points): 29 s on 16 vCPUs (Intel Xeon).", "Together these used 39 vCPU-minutes."]}}